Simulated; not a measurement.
{"formula": "TlMgMnTe3", "space_group": "P2_1/m", "property": "relaxed structure and formation energy", "method": {"name": "r²SCAN+rVV10", "program": "our DFT code"}, "notes": ["A learned potential took the relaxation's first steps, and DFT finished it. No distortion of lower symmetry was looked for, except any that an order of spins or orbitals brings, so the crystal may be unstable against one.", "The values with spin–orbit coupling rest on a further run, with no atom moved and the spins started along c. All the others leave it out. In our tests on six compounds, our DFT code and VASP differed by 0.01 eV per atom on average in the coupling's effect on the formation energy.", "The hull is built from a list of measured and predicted phases of these elements, in the same method. Most of those were relaxed by a learned potential and then loosely by DFT, which in a few left the potential's cell as it was.", "In our tests the cohesive energies of 22 transition metals missed by 0.4 eV per atom on average, and a compound carries its elements' errors in proportion.", "Without spin–orbit coupling, which lowers free atoms of Tl, Pb, Bi and Po, the cohesive energy is too high.", "A label such as Te1 counts that element's sites, in the structure's order.", "Our list of phases has no other structure of this formula, so none was compared.", "Its gap is called direct or indirect in the zone of the magnetic cell, which is twice as large as the crystal's primitive cell and folds its bands.", "Its band edges weren't searched for again with spin–orbit coupling, so its gap with that may be too wide. Its two gaps alone don't show whether spin–orbit coupling has inverted the bands.", "r²SCAN+rVV10 can choose the wrong magnetic order, or give one to a crystal that really has none."], "caution": "Some of these results are doubtful; see the notes after them.", "values": {"formation_energy_eV_per_atom": -0.576, "energy_above_hull_meV_per_atom": 58, "cohesive_energy_eV_per_atom": 3.1, "band_gap_eV": 0.19, "gap_is_direct": false, "least_direct_gap_eV": 0.46, "density_g_per_cm3": 6.03, "volume_Å3_per_atom": 30.6, "magnetic_order": "antiferromagnetic", "kind_of_order_is_decided_in_this_method": true, "net_moment_μB_per_formula_unit": 0.0, "formation_energy_with_spin_orbit_eV_per_atom": -0.548, "band_gap_with_spin_orbit_eV": 0.08, "dimensions_of_bonding": 3, "is_polar": false, "nearest_neighbours_Å": {"Mn–Te": 2.75, "Mg–Te": 2.77, "Tl–Te": 3.36}, "neighbours": {"Tl": "7 Te at 3.36 to 3.65 Å", "Mg": "4 Te (2 at 2.77, 1 at 2.80 and 1 at 2.87 Å) [MgTe₄ tetrahedron, angles 96 to 122°]", "Mn": "5 Te (2 at 2.75, 2 at 2.76 and 1 at 2.81 Å) [MnTe₅ square pyramid]", "Te1": "2 Mn at 2.76 Å, 1 Mg at 2.80 Å and 2 Tl at 3.65 Å", "Te2": "3 Mg (2 at 2.77 and 1 at 2.87 Å) and 3 Tl (1 at 3.36 and 2 at 3.46 Å)", "Te3": "3 Mn (2 at 2.75 and 1 at 2.81 Å) and 2 Tl at 3.43 Å"}, "shortest_distances_of_other_pairs_Å": {"Mg–Mg": 3.52, "Mn–Mn": 3.7, "Mg–Mn": 3.78}, "lowest_mixture_of_other_formulas": [{"formula": "TlMnTe2", "space_group": "R-3m", "share_of_atoms": 0.667, "formation_energy_eV_per_atom": -0.436, "structure_is_from": "Alexandria"}, {"formula": "MgTe", "space_group": "P6_3mc", "share_of_atoms": 0.333, "formation_energy_eV_per_atom": -1.029, "structure_is_from": "the Materials Project"}], "energy_above_that_mixture_meV_per_atom": 58}, "structure": {"cell": {"a": 7.777, "b": 4.125, "c": 12.054, "beta": 108.25}, "sites": [["Tl", "2e", 0.2042, 0.25, 0.1881], ["Mg", "2e", 0.3964, 0.25, 0.8795], ["Mn", "2e", 0.8352, 0.25, 0.3888], ["Te", "2e", 0.4117, 0.25, 0.6506], ["Te", "2e", 0.7617, 0.25, 0.0343], ["Te", "2e", 0.9452, 0.25, 0.6341]], "relaxed_in": "r²SCAN+rVV10", "before_relaxation": {"source": "a calculated one from the Alexandria database", "space_group": "P2_1/m", "cell": {"a": 7.984, "b": 4.135, "c": 12.163, "beta": 108.31}, "sites": [["Tl", "2e", 0.1999, 0.25, 0.1921], ["Mg", "2e", 0.3992, 0.25, 0.8825], ["Mn", "2e", 0.8266, 0.25, 0.3858], ["Te", "2e", 0.413, 0.25, 0.6549], ["Te", "2e", 0.7608, 0.25, 0.0332], ["Te", "2e", 0.9504, 0.25, 0.6273]]}}, "notes_on_the_results": {"notes": ["Through its 7 Te, Tl shares faces with 2 Tl, edges with 2 Tl, 3 Mg and 2 Mn, and corners with 5 Mg and 6 Mn. Through its 4 Te, Mg shares edges with 3 Tl and 2 Mg, and corners with 5 Tl, 2 Mg (Mg–Te–Mg 96°) and 2 Mn. Through its 5 Te, Mn shares edges with 2 Tl and 4 Mn, and corners with 6 Tl and 2 Mg.", "The formation energy is relative to hcp Tl, hcp Mg, antiferromagnetic δ-Mn (lower in r²SCAN+rVV10 than its usual form) and trigonal Te.", "Against the structure on which the magnetic orders were first compared, the lowest one's relaxation strains the crystal by up to 2.5% and shifts atoms by up to 0.12 Å.", "Calculated moments can open a gap as narrow as this crystal's in one that is really a metal, as r²SCAN's do in TaSe₂, though a real gap may also be wider."], "on_the_method": {"known_error": "On compounds with a large volume per atom in our tests, it missed measured formation enthalpies by 0.06 eV per atom and volumes by 1.7% on average. Its competing phases and elements may have used any of our builds. Put on one zero, their energies agreed within 0.13 meV per atom in nine of ten, but about one magnetic run in fifty ended in another state."}}, "run_times": {"relaxation_and_ground_state": ["The learned potential PET-OMat, first guess at the structure, which DFT may not use (12 atoms): 11 s on 4 vCPUs (AMD EPYC).", "Our DFT code, r²SCAN+rVV10 single point (12 atoms, 24 k-points, spin-polarised): 33 s on 4 vCPUs (Intel Xeon).", "Our DFT code, r²SCAN+rVV10 single point, 13 runs (spin-polarised, light settings): from 9 s (12 atoms, 144 k-points) to 39 s (24 atoms, 72 k-points) on 16 vCPUs, summing to 5.4 min.", "Our DFT code, r²SCAN+rVV10 relaxation, 5 runs (spin-polarised): from 42 s (12 atoms, 280 k-points, 2 steps) to 1.7 min (24 atoms, 120 k-points, 2 steps) on 16 vCPUs (Intel Xeon), summing to 5.9 min.", "Our DFT code, r²SCAN+rVV10 single point with band energies, 4 runs (24 atoms, spin-polarised): from 31 s (18 k-points, bands at 16 k-points) to 2.1 min (120 k-points, bands at 87 k-points) on 16 vCPUs (Intel Xeon), summing to 5.9 min.", "Our DFT code, r²SCAN+rVV10+SOC single point with band energies (24 atoms, 18 k-points, bands at 16 k-points): 77 s on 16 vCPUs (Intel Xeon).", "Together these used 5.0 vCPU-hours."]}}